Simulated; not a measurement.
{"formula": "MgI2", "space_group": "P-3m1", "property": "surface energy and band edges", "of": {"face": "(0 0 0 1)", "termination": "I, with Mg at 1.67 Å beneath it as cut"}, "method": {"name": "r²SCAN+rVV10 on a slab, with HSE06 for the band edges that are marked so", "program": "dft", "known_error": "In our tests on ten faces, ionisation energies were on average 0.4 eV off in HSE06 and 0.8 in r²SCAN, and up to 1.1 and 1.7 too low (MgO), and seven faces' affinities 0.3 and 0.4 eV off on average, and up to 0.9 and 1.2; the surface energy is untested."}, "notes": ["Layers, chains or molecules can stay where the learned potential left them, with forces under the limit, so the outer atoms' moves are unsure.", "The cut breaks no bond between nearest neighbours.", "The slab is bare and stoichiometric. A learned potential (PET-OMat) chose its cut and starting positions, from which r²SCAN+rVV10 relaxed it, with its middle held. A reconstruction may have been missed.", "The remaining notes are on the crystal's structure and ground state.", "The gap of a halide in r²SCAN+rVV10 is typically 25 to 35% too narrow, by our tests.", "With spin–orbit coupling a gap in r²SCAN+rVV10 is usually too narrow, so it needn't be nearer the real one than the gap without."], "structure": {"cell": {"a": 4.154, "c": 6.881}, "sites": [["Mg", "1a", 0, 0, 0], ["I", "2d", "1/3", "2/3", 0.2425]], "relaxed_in": "r²SCAN+rVV10", "starting_structure": "a measured one from the Crystallography Open Database", "slab": {"atoms": 9, "thickness_A": 20.6, "surface_cell": {"a": 4.15, "b": 4.15, "gamma": 120.0}}}, "values": {"surface_energy_J_per_m2": 0.1, "cleavage_energy_meV_per_A2": 12.6, "ionisation_energy_eV": 6.63, "electron_affinity_eV": 2.55, "ionisation_energy_hse06_eV": 6.96, "electron_affinity_hse06_eV": 2.5, "gap_at_face_eV": 4.08, "tensile_surface_stress_averaged_over_directions_N_per_m": 0.0, "outer_atoms_move_out_from_slab_middle_A": {"I": 0.0}}, "ground_state": {"method": "r²SCAN+rVV10", "program": "dft", "energy_above_hull_meV_per_atom": 0, "magnetic_order": "none"}, "notes_on_the_results": {"notes": ["The values leave out spin–orbit coupling, which takes the crystal's gap from 4.08 to 3.75 eV, and can move both band edges."]}, "run_times": {"this_property": ["The learned potential PET-OMat, first guess at the structure, which DFT may not use (3 atoms): 6 s on 4 vCPUs (AMD EPYC).", "The learned potential PET-OMat, screening and relaxations of candidate slabs, 3 runs (at most 128 atoms): from 17 s (1 face) to 64 s (12 faces) on 16 vCPUs (AMD EPYC), summing to 99 s.", "r²SCAN+rVV10 relaxation in a fixed cell, 2 runs (16 k-points, cell with vacuum, 2 steps): 9 s (6 atoms) and 15 s (9 atoms) on 4 vCPUs (Intel Xeon).", "r²SCAN+rVV10 relaxation in a fixed cell, 4 runs (cell with vacuum): from 12 s (15 atoms, 12 k-points, 4 steps) to 23 s (21 atoms, 12 k-points, 2 steps) on 16 vCPUs (Intel Xeon), summing to 71 s.", "r²SCAN+rVV10 single point, 9 runs: from 6 s (3 atoms, 100 k-points) to 29 s (15 atoms, 6 k-points, cell with vacuum) on 4 vCPUs (Intel Xeon), summing to 2.0 min.", "r²SCAN+rVV10 single point, 3 runs (15 k-points, cell with vacuum): from 9 s to 26 s (both of those: 21 atoms) on 16 vCPUs (Intel Xeon), summing to 46 s.", "r²SCAN+rVV10 single point with band energies, 2 runs: 5 s (3 atoms, 75 k-points, bands at 1 k-point) and 17 s (9 atoms, 25 k-points, bands at 16 k-points, cell with vacuum) on 4 vCPUs (Intel Xeon).", "r²SCAN+rVV10 single point with band energies, 2 runs (21 atoms, 15 k-points, cell with vacuum): 45 s (bands at 26 k-points) and 48 s (bands at 35 k-points) on 16 vCPUs (Intel Xeon).", "HSE06 single point with band energies (3 atoms, 75 k-points, bands at 4 k-points): 8 s on 16 vCPUs (AMD EPYC).", "HSE06 single point, 3 runs (cell with vacuum): from 7 s (6 atoms, 9 k-points) to 56 s (15 atoms, 6 k-points) on 16 vCPUs (Intel Xeon), summing to 88 s.", "Together these used 2.0 vCPU-hours.", "These runs were for 3 cuts of its faces together."]}}